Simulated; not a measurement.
{"formula": "Mg6AlO8", "space_group": "Fm-3m", "property": "magnetic moments under pressure", "method": {"name": "r²SCAN, from cells of slightly less and more volume with the shape and atoms relaxed, at 0 K", "program": "dft", "known_error": "In our tests of r²SCAN on three strongly magnetic metals, the net moment's fall with pressure was within 12% of the measured one in two of them, but three times too small in YFe₂, and in 29 crystals whose d ln m/d ln V was 1 or more, another meta-GGA found no magnetic order in half, and typically differed by a factor of two in the rest."}, "notes": ["The remaining notes are on the crystal's structure and ground state.", "r²SCAN can give a metal moments that are too large, or that the real one lacks, and can choose the wrong order."], "caution": "The crystal's structure or ground state is in some doubt; see the notes after the results.", "values": {"log_moment_slope_with_log_volume": 0.45, "hydrostatic_bulk_modulus_GPa": 150}, "structure": {"cell": {"a": 8.354}, "sites": [["Mg", "24d", 0, 0.25, 0.25], ["Al", "4a", 0, 0, 0], ["O", "8c", 0.25, 0.25, 0.25], ["O", "24e", 0.2283, 0, 0]], "relaxed_in": "r²SCAN", "starting_structure": "a calculated one from the Alexandria database"}, "ground_state": {"method": "r²SCAN", "program": "dft", "energy_above_hull_meV_per_atom": 111, "magnetic_order": "ferromagnetic", "kind_of_order_is_decided_in_this_method": false}, "notes_on_the_results": {"notes": ["With 2% less and more volume (steps of 0.02 in ln V), and the shape and atoms relaxed, in the same magnetic order, the pressure changes by +3.13 and −2.88 GPa, which is a bulk modulus of 150 GPa.", "The integral of the spin density's size, which is 0.07 μB per atom, changes by −1.07% when squeezed and by +0.73% when stretched, so d ln m/d ln V is 0.45. The net moment changes by −0.008 and +0.005 μB per formula unit.", "The remaining notes are on the crystal's structure and ground state.", "The magnetic order is undecided, since the lowest states are too close to rank with confidence.", "The ground state's Fermi level lies about 0.2 eV below a gap of about 6.0 eV, with 1 hole between them for every 15 atoms. The crystal's carriers and moments are those of holes in its anions' p bands. A functional without exact exchange spreads such holes too far, and so can a hybrid on the same symmetric structure. A real crystal would probably trap them, on single anions or in bonds between two, and not be a magnetic metal."]}, "run_times": {"this_property": ["r²SCAN relaxation in a fixed cell, 3 runs (15 atoms, 9×9×9 k-mesh, spin-polarised): from 8 s to 13 s (both of those: 3 steps) on 16 vCPUs (AMD EPYC), summing to 32 s."]}}